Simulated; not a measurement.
{"formula": "PbCuAsS3", "space_group": "Pmn2_1", "property": "relaxed structure and formation energy", "method": {"name": "r²SCAN", "program": "dft", "known_error": "On compounds other than oxides and halides in our tests, it missed measured formation enthalpies by 0.06 eV per atom and volumes by 1.6% on average. Its competing phases and elements may have used one too. Put on one zero, their energies agreed within 0.13 meV per atom in nine of ten, but about one magnetic run in fifty ended in another state."}, "notes": ["A learned potential took the relaxation's first steps, and DFT finished it. No distortion of lower symmetry was looked for, except any that an order of spins or orbitals brings, so the crystal may be unstable against one.", "The values with spin–orbit coupling rest on a further run, with no atom moved. All the others leave it out. In our tests on four compounds of Pb, formation energies lay 0.12 eV per atom below measured enthalpies on average without the coupling, and 0.03 below with it.", "The hull is built from a list of measured and predicted phases of these elements, in the same method. Most of those were relaxed by a learned potential and then loosely by DFT, which in a few left the potential's cell as it was.", "In our tests the cohesive energies of 22 transition metals missed by 0.4 eV per atom on average, and a compound carries its elements' errors in proportion.", "Without spin–orbit coupling, which lowers free atoms of Tl, Pb, Bi and Po, the cohesive energy is too high.", "A label such as Pb1 counts that element's sites, in the structure's order.", "Our list of phases has no other structure of this formula, so none was compared.", "r²SCAN puts Cu's and Ag's filled d levels too high, so such a compound's gap is typically 0.6 to 1.1 eV too narrow, and can close.", "With spin–orbit coupling a gap in r²SCAN is usually too narrow, so it needn't be nearer the real one than the gap without."], "caution": "Some of these results are doubtful; see the notes after them.", "structure": {"cell": {"a": 7.611, "b": 8.148, "c": 8.961}, "sites": [["Pb", "2a", 0, 0.0483, 0], ["Pb", "2a", 0, 0.4189, 0.3081], ["Cu", "4b", 0.239, 0.226, 0.7304], ["As", "2a", 0, -0.0002, 0.4668], ["As", "2a", 0, 0.5671, 0.8815], ["S", "2a", 0, 0.2472, 0.5828], ["S", "2a", 0, 0.7177, 0.0999], ["S", "4b", 0.2249, 0.0467, 0.304], ["S", "4b", 0.2279, 0.3953, 0.9372]], "relaxed_in": "r²SCAN", "before_relaxation": {"source": "a measured one from the Crystallography Open Database", "space_group": "Pmn2_1", "cell": {"a": 7.634, "b": 8.076, "c": 8.737}, "sites": [["Pb", "2a", 0, 0.0537, 0], ["Pb", "2a", 0, 0.421, 0.3134], ["Cu", "4b", 0.2411, 0.2257, 0.7348], ["As", "2a", 0, 0.0041, 0.4646], ["As", "2a", 0, 0.5632, 0.8809], ["S", "2a", 0, 0.2515, 0.5863], ["S", "2a", 0, 0.722, 0.0997], ["S", "4b", 0.2247, 0.0587, 0.3013], ["S", "4b", 0.2294, 0.3958, 0.9507]]}}, "values": {"formation_energy_eV_per_atom": -0.401, "energy_above_hull_meV_per_atom": 7, "cohesive_energy_eV_per_atom": 3.48, "band_gap_eV": 1.05, "gap_is_direct": false, "least_direct_gap_eV": 1.06, "density_g_per_cm3": 5.28, "volume_Å3_per_atom": 23.15, "magnetic_order": "none", "formation_energy_with_spin_orbit_eV_per_atom": -0.362, "band_gap_with_spin_orbit_eV": 0.63, "least_direct_gap_with_spin_orbit_eV": 0.65, "dimensions_of_bonding": 3, "is_polar": true, "nearest_neighbours_Å": {"Cu–S": 2.26, "As–S": 2.27, "Pb–S": 2.81}, "neighbours": {"Pb1": "7 S (3 at 2.84, 2 at 3.22 and 2 at 3.36 Å) and 2 Cu at 3.35 Å", "Pb2": "4 S (2 at 2.81, 1 at 2.83 and 1 at 3.07 Å) [PbS₄, all to one side, with angles of 80, 85, 95 and 157°; 2 more S at 3.48 Å]", "Cu": "4 S at 2.26 to 2.35 Å and 1 Pb at 3.35 Å [CuS₄ tetrahedron, angles 103 to 113°]", "As1 and As2": "3 S at 2.27 to 2.31 Å [AsS₃ trigonal pyramid]", "S1": "2 Cu at 2.26 Å, 1 As at 2.27 Å and 1 Pb at 2.83 Å", "S2": "1 As at 2.31 Å, 2 Cu at 2.35 Å and 2 Pb at 2.84 and 3.07 Å", "S3 and S4": "1 As at 2.28 Å, 1 Cu at 2.31 to 2.33 Å (As–S–Cu 96 to 103°) and 2 Pb (1 at 2.81 to 2.84 and 1 at 3.22 to 3.36 Å)"}, "shortest_distances_of_other_pairs_Å": {"Cu–Cu": 3.64}, "lowest_mixture_of_other_formulas": [{"formula": "Cu9As4S12", "space_group": "R3", "share_of_atoms": 0.463, "formation_energy_eV_per_atom": -0.323, "structure_is_by_analogy": true}, {"formula": "Pb9As4S15", "space_group": "R3m", "share_of_atoms": 0.259, "formation_energy_eV_per_atom": -0.497, "structure_is_from": "the Materials Project"}, {"formula": "PbS", "space_group": "Fm-3m", "share_of_atoms": 0.167, "formation_energy_eV_per_atom": -0.666, "structure_is_from": "the Materials Project"}, {"formula": "As4S4", "space_group": "P2_1/c", "share_of_atoms": 0.111, "formation_energy_eV_per_atom": -0.169, "structure_is_from": "the Materials Project"}], "energy_above_that_mixture_meV_per_atom": 7}, "measured": ["Measured at an unlisted temperature: a = 7.634 Å, b = 8.076 Å and c = 8.737 Å (Edenharter et al., Zeitschrift für Kristallographie 131, 397, 1970; COD 9008199). The relaxed volume is 3.2% larger. In the measured cell, the relaxed fractional coordinates put every atom within 0.11 Å of its measured place.", "Measured: band gap 1.33 eV (295 K).", "Measured: band gap 1.31 eV (orthorhombic).", "Measured: density 5.38 g/cm³ (seligmannite, directly measured).", "Measured: density 5.54 g/cm³ (seligmannite, calculated from X-ray cell).", "Measured: density 5.38 g/cm³ (seligmannite).", "Measured: volume 22.44 Å³/atom (diffraction).", "Measured: volume 22.49 Å³/atom (diffraction)."], "notes_on_the_results": {"notes": ["Through its 7 S, Pb1 shares edges with 4 Cu and 2 As, and corners with 7 Pb and 3 As. Through its 4 S, Pb2 shares edges with 2 Cu, and corners with 3 Pb (Pb–S–Pb 154 to 161°), 2 Cu and 4 As. Through its 4 S, Cu shares edges with 3 Pb, and corners with 1 Pb, 2 Cu (Cu–S–Cu 107 to 115°) and 4 As. Through its 3 S, As1 shares an edge with 1 Pb, and corners with 3 Pb and 4 Cu. Through its 3 S, As2 shares an edge with 1 Pb, and corners with 4 Pb and 4 Cu.", "The formation energy is relative to fcc Pb, fcc Cu, black As (not its usual form) and orthorhombic S₈.", "The relaxed crystal is itself among the listed phases, one from the Materials Project, and the Materials Project or the COD lists a sample in its space group.", "No moments survive from a start with parallel spins.", "The band gap is indirect, from Γ to a point near k = (0, 0.17, 0). At their nearest, the two edges' k-points lie 0.13 Å⁻¹ apart. The least direct gap lies at a point near k = (0, 0.1, 0). Here k is in the reciprocal axes of the conventional cell.", "Its band edges weren't searched for again with spin–orbit coupling, so its gap with that may be too wide."]}, "run_times": {"relaxation_and_ground_state": ["The learned potential PET-MAD, first guess at the structure, which DFT may not use (24 atoms): 19 s on 4 vCPUs (AMD EPYC).", "r²SCAN single point, 3 runs (24 atoms): from 25 s (3×3×3 k-mesh) to 55 s (3×3×3 k-mesh, spin-polarised) on 4 vCPUs (AMD EPYC), summing to 2.2 min.", "r²SCAN relaxation (24 atoms, 3×3×3 k-mesh, 7 steps): 43 s on 4 vCPUs (Intel Xeon 6975P-C).", "r²SCAN single point with band energies, 3 runs (24 atoms, 3×3×3 k-mesh): from 43 s (bands at 7 k-points) to 2.1 min (bands at 42 k-points) on 4 vCPUs, summing to 3.7 min.", "r²SCAN+SOC single point with band energies (24 atoms, 3×3×3 k-mesh, bands at 14 k-points): 4.3 min on 4 vCPUs (Intel Xeon Platinum 8259CL).", "Together these used 45 vCPU-minutes."]}}